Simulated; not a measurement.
{"title": "N (adatom) + P (top layer) → N (top layer) + P (adatom), on GaP(110), with its path", "sort": "an adatom's exchange into the top layer", "process": "epitaxy on GaP from the vapour, or its doping, pretreatment or contamination", "equation": "N (adatom) + P (top layer) → N (top layer) + P (adatom)", "surface": "GaP(110): unreconstructed, and the face of cleavage rather than the usual one of growth. It is clean. Before the step it holds one adatom, in the lowest place that was found outside the top layer. The displaced atom ends wherever the lowest path that was found leaves it, which needn't be its own lowest place.", "series": [{"series": "an adatom's exchange into the top layer, as the dopant changes (its sublattice: anion sites; crystal: GaP; face: (110); cover: none)", "what_changes": "the dopant", "here": "N"}, {"series": "an adatom's exchange into the top layer, as the crystal changes (dopant: N; its sublattice: anion sites; face: (110); cover: none)", "what_changes": "the crystal", "here": "GaP"}], "method": {"slab": "The slab has 5 atomic layers, and was built at the bulk's r²SCAN+rVV10 lattice constants. Its lowest layer is held, as is the underside's ending of H. The top's reconstruction and cover were chosen, and weren't tested against others. For this record DFT relaxed all but the 24 held atoms of the slab's 73 (Ga₃₀P₃₀NH₁₂), in a periodic cell of 11.53 by 10.87 Å at 90° (1.25 nm²) that is 22.5 Å high.", "dft": "Plane-wave PAW DFT in our DFT code, with a cutoff of 510 eV (around which the plane waves fade out), a 2×2 mesh of k-points shifted from Γ by 0.5 and 0.5 of a step, Gaussian smearing of 0.02 eV and a dipole correction. Structures were converged on r²SCAN+rVV10's own forces, to 0.03 eV/Å unless a doubt says otherwise, by our optimiser, in which a learned potential only chooses the next point. Each energy is then a single point with a search for lower electronic states, magnetic ones included. The values in HSE06-D3(BJ), rev-vdW-DF2 and RPBE are such single points on r²SCAN+rVV10's structures, and not those methods' own minima or saddles. RPBE has no dispersion term, so can put a state that dispersion binds, as it does a large adsorbed molecule, far too high.", "search": "Paths were searched with the potential PET-MAD (PET-MAD-S 1.6, learned from r²SCAN without spin), with D3(BJ) added. It relaxed 30 chains of images to 5 given ends, and found 24 paths, repeats included. DFT's path ran on past the finished exchange, to an end that was little or no lower, and that tail is left out. 3 of the lowest paths were then tried in DFT. The record gives one that runs downhill from the gas if there is one, and otherwise the lowest, preferring those without side reactions. Each saddle has a negative curvature in DFT, and was followed down on both sides. A lower path, or another reaction altogether, may exist.", "zero_point_terms": "They are harmonic, from the vibrations of 5 atoms at and around the reacting bonds, with all the others held. Each is for r²SCAN+rVV10's own states, and needn't suit a method whose value is between others. ", "warnings": "The optimiser's points go through the program's interface for dynamics, which can warn of a trajectory's energy whenever the search jumps to an unrelated structure. A real change of electronic state at a given structure shows against its single point, and is then listed as a doubt."}, "known_errors": ["This sort of step hasn't been checked against measurements. Where 17 of our saddles' energies from the gas were set against experiments, mostly for small molecules on silicon and metals, r²SCAN+rVV10 was off by 0.38 eV on average (70% of their mean size), and too low in 16. On the same structures the error was 0.30 eV (55%) in rev-vdW-DF2, 0.28 eV (51%) in RPBE.", "In 94 random steps of this kind, a second search with two to four times the tries found a path more than 0.1 eV lower, or one with no barrier, in 6, where barriers averaged 1.0 eV. Six slower ones hadn't ended, and neither search can find a mechanism that wasn't among its routes.", "On our structures, mostly of non-metals, VASP's single points repeated 133 of r²SCAN+rVV10's barriers to 0.008 eV on average (1% of their mean size), and 159 reaction energies to 0.012 eV (1%). A finer k-mesh moved such values by under 0.01 eV on average (under 1%), and by 0.17 eV at most.", "Energies are electronic ones, extrapolated to no smearing, with no zero-point, thermal or entropy terms and no spin–orbit coupling. They hold for this slab and coverage, and the slab's size wasn't varied for this case."], "reacting_bonds": {"site_and_mechanism": "the N adatom takes a top P atom's place, and pushes it out onto the surface"}, "outcome": "Three saddles were found on the path.", "values": [{"quantity": "barrier", "definition": "The energy of saddle 3 less that of intermediate 1. It's the path's largest rise from a minimum to a later saddle.", "eV": {"r²SCAN+rVV10": 1.45, "HSE06-D3(BJ)": 1.45, "rev-vdW-DF2": 1.16, "RPBE": 1.25}, "agreement": "The slab's 3 methods with dispersion span 0.29 eV, or 20% of r²SCAN+rVV10's value.", "zero_point_term_to_add_eV": {"r²SCAN+rVV10": -0.03}}, {"quantity": "reverse barrier", "definition": "The energy of saddle 1 less that of intermediate 1. It's the largest such rise on the way back from the path's end.", "eV": {"r²SCAN+rVV10": 1.05, "HSE06-D3(BJ)": 1.05, "rev-vdW-DF2": 1.02, "RPBE": 1.15}, "agreement": "The slab's 3 methods with dispersion span 0.03 eV, or 3% of r²SCAN+rVV10's value.", "zero_point_term_to_add_eV": {"r²SCAN+rVV10": -0.01}}, {"quantity": "reaction energy", "definition": "The energy of the path's end less that of the surface before the step. It's negative where the step releases energy. The product is the minimum in which this path ends, and may not be the lowest.", "eV": {"r²SCAN+rVV10": 0.91, "HSE06-D3(BJ)": 0.96, "rev-vdW-DF2": 0.58, "RPBE": 0.65}, "agreement": "The slab's 3 methods with dispersion agree on the sign, and span 0.38 eV, or 42% of r²SCAN+rVV10's value. RPBE, without dispersion, has the same sign as r²SCAN+rVV10.", "zero_point_term_to_add_eV": {"r²SCAN+rVV10": -0.03}}, {"quantity": "reaction energy to the lowest product found", "definition": "The same equation's energy, to the lowest product found, which DFT relaxed from a like state that this or another case had reached on the same face. This case's series take this value. In it P3 is bonded to P2 and Ga4; N73 is bonded to Ga5, Ga6 and Ga15.", "eV": {"r²SCAN+rVV10": -0.26, "HSE06-D3(BJ)": -0.22, "rev-vdW-DF2": -0.25, "RPBE": -0.27}, "agreement": "The slab's 3 methods with dispersion agree on the sign, and span 0.04 eV, or 15% of r²SCAN+rVV10's value. RPBE, without dispersion, has the same sign as r²SCAN+rVV10."}], "rate_constants": {"about": "log₁₀ of rates in s⁻¹ over one saddle at one site, by harmonic transition-state theory. Each takes its method's energies, and r²SCAN+rVV10's quantum vibrations of the atoms that the zero-point terms cover, with those under 50 cm⁻¹ raised to that. The spread is that of the methods with dispersion. It isn't the whole error, since tunnelling, other paths, anharmonic motion and the other atoms' entropy are left out. None is given where a barrier is too low for the theory, or from a molecule that the method binds by under 3kT. They haven't been checked against measurements, and aren't rates of growth or etching.", "tables": [{"of": "Backwards from intermediate 1 over saddle 1.", "rates": [{"celsius": 400, "log10_per_second": {"r²SCAN+rVV10": 5.0, "HSE06-D3(BJ)": 5.0, "rev-vdW-DF2": 5.2, "RPBE": 4.2}, "spread_in_decades": 0.2}, {"celsius": 550, "log10_per_second": {"r²SCAN+rVV10": 6.4, "HSE06-D3(BJ)": 6.4, "rev-vdW-DF2": 6.6, "RPBE": 5.8}, "spread_in_decades": 0.2}, {"celsius": 700, "log10_per_second": {"r²SCAN+rVV10": 7.4, "HSE06-D3(BJ)": 7.4, "rev-vdW-DF2": 7.5, "RPBE": 6.9}, "spread_in_decades": 0.1}]}]}, "states": {"about": "All of these are r²SCAN+rVV10's, unless a key names another method. An atom's number is its place in the cell, and a bonded neighbour is any atom within about 1.3 times the sum of the covalent radii, which at a saddle can be a mere contact. Energies count from the surface before the step, with any arriving gas far away. An imaginary wavenumber is from DFT's curvature along a direction that the optimiser's model gave, so its size is a lower limit. Atoms' moments are Hirshfeld's. A slab's gap and edges are those of the whole thin slab at its k-points, surface states and underside included, so they aren't the material's own. Those points omit Γ, so they can overstate even the slab's gap, and serve only to compare states. The dipole is the whole cell's, and is positive where its positive end is on top.", "in_order": [{"state": "the surface before the step", "is": "a minimum", "energy_eV": 0.0, "bonded_neighbours_Å": {"N73": "P2 1.62, Ga4 1.83", "P2": "N73 1.62, Ga5 2.30, Ga14 2.42"}, "bader_charges_e": {"N73": -1.58, "P2": 0.53}, "moments_muB": {"cell": 1.0, "N73": 0.43, "P2": 0.26}, "gap_eV": {"r²SCAN+rVV10": 1.14, "HSE06-D3(BJ)": 1.72}, "band_edges_from_the_vacuum_eV": {"r²SCAN+rVV10": {"highest_filled": -5.5, "lowest_empty": -4.37}, "HSE06-D3(BJ)": {"highest_filled": -5.78, "lowest_empty": -4.07}}, "dipole_e_Å": -0.32}, {"state": "the path's start", "is": "a minimum", "energy_eV": 0.0}, {"state": "saddle 1", "is": "a saddle", "energy_eV": 0.6, "imaginary_wavenumber_per_cm": 123, "bonded_neighbours_Å": {"N73": "P2 1.61, Ga4 1.81, Ga14 2.40", "P2": "N73 1.61, Ga5 2.29, Ga14 2.41"}, "bader_charges_e": {"N73": -1.68, "P2": 0.54}, "moments_muB": {"cell": 1.0, "N73": 0.39, "P2": 0.29}, "gap_eV": {"r²SCAN+rVV10": 0.92, "HSE06-D3(BJ)": 1.45}, "dipole_e_Å": -0.22, "other_bonds_since_the_reactants": "Ga14–N73 formed"}, {"state": "intermediate 1", "is": "a minimum", "energy_eV": -0.45, "bonded_neighbours_Å": {"N73": "P2 1.67, Ga14 1.89, Ga4 1.97", "P2": "N73 1.67, Ga5 2.35, Ga4 2.42"}, "bader_charges_e": {"N73": -1.73, "P2": 0.47}, "moments_muB": {"cell": 1.0, "P2": 0.48, "N73": 0.25}, "gap_eV": {"r²SCAN+rVV10": 1.11, "HSE06-D3(BJ)": 1.72}, "dipole_e_Å": -0.22, "other_bonds_since_the_reactants": "Ga14–N73 formed, and P2–Ga14 parted"}, {"state": "saddle 2", "is": "a saddle", "energy_eV": -0.26, "imaginary_wavenumber_per_cm": 157, "bonded_neighbours_Å": {"N73": "P2 1.72, Ga14 1.91, Ga5 2.22, Ga4 2.22", "P2": "N73 1.72, Ga4 2.33, Ga5 2.33"}, "bader_charges_e": {"N73": -1.7, "P2": 0.37}, "moments_muB": {"cell": 1.0, "P2": 0.49, "N73": 0.28}, "gap_eV": {"r²SCAN+rVV10": 1.19, "HSE06-D3(BJ)": 1.84}, "dipole_e_Å": -0.2, "other_bonds_since_the_reactants": "P2–Ga4, Ga5–N73 and Ga14–N73 formed, and P2–Ga14 and Ga4–N73 parted"}, {"state": "intermediate 2", "is": "a minimum", "energy_eV": -0.45, "other_bonds_since_the_reactants": "P2–Ga4, Ga5–N73 and Ga14–N73 formed, and P2–Ga14 and Ga4–N73 parted"}, {"state": "saddle 3", "is": "a saddle", "energy_eV": 1.01, "imaginary_wavenumber_per_cm": 30, "bonded_neighbours_Å": {"N73": "P2 1.81, Ga5 2.02, Ga4 2.02, Ga14 2.05", "P2": "N73 1.81"}, "bader_charges_e": {"N73": -1.67, "P2": 0.23}, "moments_muB": {"cell": 1.0, "P2": 0.78}, "gap_eV": {"r²SCAN+rVV10": 0.82, "HSE06-D3(BJ)": 1.16}, "dipole_e_Å": -0.33, "other_bonds_since_the_reactants": "Ga5–N73 and Ga14–N73 formed, and P2–Ga5 parted"}, {"state": "the path's end", "is": "a minimum", "energy_eV": 0.91, "bonded_neighbours_Å": {"N73": "P2 1.83, Ga5 2.03, Ga14 2.07, Ga4 2.09", "P2": "N73 1.83, Ga11 2.72"}, "bader_charges_e": {"N73": -1.65, "P2": 0.29}, "moments_muB": {"cell": 1.0, "P2": 0.74}, "gap_eV": {"r²SCAN+rVV10": 1.16, "HSE06-D3(BJ)": 1.63}, "dipole_e_Å": -0.29, "other_bonds_since_the_reactants": "P2–Ga11, Ga5–N73 and Ga14–N73 formed, and P2–Ga5 and P2–Ga14 parted"}]}, "structures": {"about": "Positions in Å of the reacting groups and the atoms that hold them, with the vacuum along +z. The slab is periodic in its plane, so two bonded atoms may be printed a cell apart. The minima and saddles are r²SCAN+rVV10's.", "the path's start": "P2 4.13 1.21 15.22; Ga4 1.63 2.56 14.73; Ga5 6.07 2.27 14.59; Ga11 5.77 -3.16 14.55; Ga14 3.83 -0.01 13.15; N73 3.20 2.46 15.67", "saddle 1": "P2 4.29 0.91 15.25; Ga4 1.47 2.49 14.55; Ga5 5.93 2.41 14.70; Ga11 5.78 -3.18 14.54; Ga14 3.91 -0.11 13.10; N73 2.84 1.32 14.70", "saddle 2": "P2 3.84 2.02 15.96; Ga4 1.93 2.41 14.69; Ga5 5.76 2.41 14.69; Ga11 5.77 -3.17 14.56; Ga14 3.84 -0.03 13.04; N73 3.84 1.33 14.38", "saddle 3": "P2 3.86 -0.19 15.79; Ga4 2.06 2.04 14.45; Ga5 5.65 2.05 14.44; Ga11 5.70 -2.97 14.67; Ga14 3.85 -0.08 12.90; N73 3.86 1.13 14.56", "the path's end": "P2 4.09 -0.34 15.82; Ga4 2.16 1.99 14.49; Ga5 5.73 2.05 14.45; Ga11 5.46 -2.49 14.86; Ga14 3.89 -0.09 12.84; N73 4.00 1.01 14.59"}, "run_times": ["relaxations with the learned potential PET-MAD and D3(BJ), 6 runs (73 atoms): 29 to 83 s each on 8 vCPUs (AMD EPYC, Intel Xeon).", "r²SCAN+rVV10 relaxation in our DFT code, with the learned potential PET-MAD choosing the steps, 5 runs (73 atoms): 142 to 505 s each on 16 vCPUs (AMD EPYC, AMD EPYC 9755, Intel Xeon).", "r²SCAN+rVV10 single point in our DFT code, with a search for lower electronic states, 26 runs (73 atoms): 93 to 443 s each on 16 vCPUs (AMD EPYC, AMD EPYC 9755, Intel Xeon, Intel Xeon 6975P-C).", "search for the step's paths with the learned potential PET-MAD and D3(BJ), 2 runs (73 atoms): 2,900 to 3,940 s each on 16 vCPUs (AMD EPYC, Intel Xeon).", "r²SCAN+rVV10 search for saddles and their ends in our DFT code, with the learned potential PET-MAD choosing the steps, 2 runs (73 atoms): 6,783 to 15,412 s each on 16 vCPUs (AMD EPYC, Intel Xeon).", "rev-vdW-DF2 single point in our DFT code, with a search for lower electronic states, 2 runs (73 atoms): 96 to 178 s each on 16 vCPUs (AMD EPYC, AMD EPYC 9755).", "RPBE single point in our DFT code, with a search for lower electronic states, 2 runs (73 atoms): 80 to 129 s each on 16 vCPUs (AMD EPYC, AMD EPYC 9755).", "HSE06-D3(BJ) single point in our DFT code, with a search for lower electronic states, 2 runs (73 atoms): 683 to 705 s each on 16 vCPUs (AMD EPYC 9755, Intel Xeon).", "ωB97M-V single point in our DFT code, with a search for lower electronic states (73 atoms): 3,362 s on 16 vCPUs (AMD EPYC 9755).", "rev-vdW-DF2 single points on 5 structures in our DFT code, with a search for lower electronic states (73 atoms): 463 s on 16 vCPUs (AMD EPYC).", "RPBE single points on 5 structures in our DFT code, with a search for lower electronic states (73 atoms): 723 s on 16 vCPUs (Intel Xeon).", "HSE06-D3(BJ) single points on 5 structures in our DFT code, with a search for lower electronic states (73 atoms): 3,265 s on 16 vCPUs (Intel Xeon).", "r²SCAN+rVV10 force constants by finite differences in our DFT code, 15 runs (73 atoms): 830 to 2,088 s each on 16 vCPUs (AMD EPYC, AMD EPYC 9755, Intel Xeon).", "rev-vdW-DF2 single points on 8 structures in our DFT code, with a search for lower electronic states (73 atoms): 2,192 s on 16 vCPUs (Intel Xeon).", "RPBE single points on 8 structures in our DFT code, with a search for lower electronic states (73 atoms): 1,296 s on 16 vCPUs (Intel Xeon).", "HSE06-D3(BJ) single points on 8 structures in our DFT code, with a search for lower electronic states (73 atoms): 156 s on one H100."]}